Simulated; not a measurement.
{"formula": "Ag2In2TeSe3", "space_group": "C2", "property": "band gap under pressure", "method": {"name": "r²SCAN+rVV10, from cells of slightly less and more volume with the shape and atoms relaxed, at 0 K", "program": "dft", "known_error": "In our tests of r²SCAN on nine mostly stiff crystals without moments, the gap's dE/d ln V was on average 1.0 eV from the measured one and its dE/dP 7 meV per GPa, though a soft crystal's error per GPa can be many times that."}, "notes": ["The remaining notes are on the crystal's structure and ground state.", "The ground state's two gaps alone don't show whether spin–orbit coupling has inverted the bands.", "r²SCAN+rVV10 puts Cu's and Ag's filled d levels too high, so such a compound's gap is typically 0.6 to 1.1 eV too narrow, and can close."], "caution": "Some of these results are doubtful; see the notes after them.", "structure": {"cell": {"a": 13.484, "b": 6.166, "c": 6.246, "beta": 116.81}, "sites": [["Ag", "4c", 0.1333, 0, 0.8681], ["In", "4c", 0.1271, 0.5199, 0.3845], ["Te", "2a", 0, 0.2527, 0], ["Se", "2b", 0, 0.7606, 0.5], ["Se", "4c", 0.2506, 0.2661, 0.741]], "relaxed_in": "r²SCAN+rVV10", "starting_structure": "a calculated one from the Open Quantum Materials Database"}, "values": {"gap_slope_with_pressure_meV_per_GPa": 28.0, "gap_slope_with_log_volume_eV": -1.42, "least_direct_gap_slope_with_log_volume_eV": -1.42, "hydrostatic_bulk_modulus_GPa": 50.9}, "ground_state": {"method": "r²SCAN+rVV10", "program": "dft", "energy_above_hull_meV_per_atom": 8, "band_gap_eV": 0.41, "band_gap_with_spin_orbit_eV": 0.33, "magnetic_order": "none"}, "notes_on_the_results": {"notes": ["With 2% less and more volume (steps of 0.02 in ln V), and the shape and atoms relaxed, the pressure changes by +1.07 and −0.97 GPa, which is a bulk modulus of 50.9 GPa. Each 1% of volume changes a by 0.33%, b by 0.35% and c by 0.29%, and the angles too.", "The r²SCAN+rVV10 gap changes by +30 meV when squeezed and by −27 meV when stretched, so dE/d ln V is −1.42 eV and dE/dP is 28.0 meV per GPa.", "The gap stays direct, so the least direct gap has nearly the same slope.", "Spin–orbit coupling may invert the bands, and these values, which leave it out, could then be far off."]}, "run_times": {"this_property": ["r²SCAN+rVV10 relaxation in a fixed cell, 7 runs (8 atoms, 180 k-points): from 39 s (2 steps) to 87 s (8 steps) on 16 vCPUs, summing to 7.5 min.", "r²SCAN+rVV10 single point with band energies, 3 runs (8 atoms, 96 k-points, bands at 58 k-points): 9 to 31 s each on 16 vCPUs, summing to 49 s.", "Together these used 2.2 vCPU-hours."]}}